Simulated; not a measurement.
{"formula": "La3Zn2Ga", "space_group": "P4/mmm", "property": "magnetic moments under pressure", "method": {"name": "r²SCAN, from cells of slightly less and more volume with the shape and atoms relaxed, at 0 K", "program": "dft", "known_error": "In our tests of r²SCAN on three strongly magnetic metals, the net moment's fall with pressure was within 12% of the measured one in two of them, but three times too small in YFe₂, and in 29 crystals whose d ln m/d ln V was 1 or more, another meta-GGA found no magnetic order in half, and typically differed by a factor of two in the rest."}, "caution": "The crystal's structure or ground state is in some doubt; see the notes after the results.", "structure": {"cell": {"a": 3.737, "c": 11.428}, "sites": [["La", "1a", 0, 0, 0], ["La", "2g", 0, 0, 0.334], ["Zn", "2h", 0.5, 0.5, 0.1632], ["Ga", "1d", 0.5, 0.5, 0.5]], "relaxed_in": "r²SCAN", "starting_structure": "a calculated one from the Alexandria database"}, "values": {"log_moment_slope_with_log_volume": 3.88, "hydrostatic_bulk_modulus_GPa": 49.8}, "ground_state": {"method": "r²SCAN", "program": "dft", "energy_above_hull_meV_per_atom": 32, "magnetic_order": "ferromagnetic", "kind_of_order_is_decided_in_this_method": false}, "notes_on_the_results": {"notes": ["With 2% less and more volume (steps of 0.02 in ln V), and the shape and atoms relaxed, in the same magnetic order, the pressure changes by +1.03 and −0.96 GPa, which is a bulk modulus of 49.8 GPa. Each 1% of volume changes a by 0.35% and c by 0.30%.", "The integral of the spin density's size, which is 0.07 μB per atom, changes by −8.51% when squeezed and by +7.03% when stretched, so d ln m/d ln V is 3.88. The net moment changes by −0.034 and +0.028 μB per formula unit.", "The remaining notes are on the crystal's structure and ground state.", "The magnetic order is undecided, since a rougher run with opposed spins, which are slight within the atomic spheres, ended near or below parallel spins and wasn't followed up. DFT often gives a metal weak moments that the real one lacks, so this one's may not be real."]}, "run_times": {"this_property": ["r²SCAN relaxation in a fixed cell, 5 runs (6 atoms, 588 k-points, spin-polarised): from 12 s (2 steps) to 74 s (3 steps) on 16 vCPUs, summing to 2.8 min."]}}